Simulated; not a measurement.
{"formula": "LiMoS2", "space_group": "P-1", "property": "elastic stiffness", "method": {"name": "r²SCAN, from the stresses under strains of about 1% with the atoms relaxed, at 0 K", "program": "dft", "known_error": "In our tests of r²SCAN on semiconductors and insulators without moments, the bulk modulus was typically 6% from the measured one (167 crystals), and the shear modulus 4%, mostly too high (57)."}, "notes": ["The constants are the independent ones, in Voigt's notation, with x along a and y in the plane of a and b.", "The first three moduli are a polycrystal's, as Hill's means of Reuss's and Voigt's bounds, and they give the sound speeds and the Debye temperature. The hydrostatic bulk modulus is a single crystal's, in the limit of zero pressure. The minimum conductivity is Cahill's estimate of what vibrations alone would carry in the same solid fully disordered, at high temperature, and isn't the crystal's.", "An elastically stable crystal can still have unstable vibrations.", "The remaining notes are on the crystal's structure and ground state.", "The gap in r²SCAN is typically 20 to 30% too narrow, by our tests."], "values": {"bulk_modulus_GPa": 86.7, "shear_modulus_GPa": 56.6, "young_modulus_GPa": 139, "poisson_ratio": 0.23, "elastically_stable": true, "elastic_constants_GPa": {"C11": 118, "C12": 42.1, "C13": 40.7, "C22": 216, "C23": 52.5, "C33": 209, "C44": 73.1, "C55": 38.7, "C66": 48.3, "C14": -0.3, "C15": 3.8, "C16": 0.5, "C24": -2.5, "C25": -3.7, "C26": -0.8, "C34": -1.0, "C35": 2.5, "C36": 0.9, "C45": 0.3, "C46": -5.6, "C56": -0.9}, "density_g_per_cm3": 4.5, "hydrostatic_bulk_modulus_GPa": 83.0, "bulk_modulus_bounds_GPa": [83.0, 90.5], "shear_modulus_bounds_GPa": [53.9, 59.2], "universal_anisotropy_index": 0.58, "bulk_over_shear_modulus": 1.53, "young_moduli_along_x_y_z_GPa": [105, 193, 187], "linear_compressibilities_along_x_y_z_per_TPa": [6.54, 2.65, 2.86], "longitudinal_sound_speed_km_per_s": 6.0, "transverse_sound_speed_km_per_s": 3.55, "mean_sound_speed_km_per_s": 3.93, "debye_temperature_K": 470, "minimum_lattice_thermal_conductivity_W_per_m_K": 1.2}, "structure": {"cell": {"a": 6.261, "b": 6.646, "c": 6.774, "alpha": 61.05, "beta": 89.86, "gamma": 89.76}, "sites": [["Li", "2i", 0.0093, 0.4816, 0.2904], ["Li", "2i", 0.0209, 0.9903, 0.2596], ["Mo", "2i", 0.4965, 0.942, 0.808], ["Mo", "2i", 0.4999, 0.508, 0.7911], ["S", "2i", 0.2272, 0.6558, 0.931], ["S", "2i", 0.2545, 0.1817, 0.8958], ["S", "2i", 0.2804, 0.1535, 0.4294], ["S", "2i", 0.3, 0.678, 0.4091]], "relaxed_in": "r²SCAN", "starting_structure": "a calculated one from the Materials Project"}, "ground_state": {"method": "r²SCAN", "program": "dft", "energy_above_hull_meV_per_atom": 12, "magnetic_order": "none"}, "run_times": {"this_property": ["r²SCAN relaxation in a fixed cell for the elastic constants, 13 runs (16 atoms, 120 k-points): from 13 s (4 steps) to 29 s (6 steps) on 16 vCPUs (AMD EPYC), summing to 4.7 min."]}}